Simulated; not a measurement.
{"formula": "ScTaNi2Sn2", "space_group": "Pmn2_1", "property": "relaxed structure and formation energy", "method": {"name": "r²SCAN", "program": "dft", "known_error": "On alloys and other crystals with few anions or none in our tests, it missed measured formation enthalpies by 0.05 eV per atom and volumes by 1.5% on average. Its competing phases and elements may have used any of our builds. Put on one zero, their energies agreed within 0.13 meV per atom in nine of ten, but about one magnetic run in fifty ended in another state."}, "notes": ["A learned potential took the relaxation's first steps, and DFT finished it. No distortion of lower symmetry was looked for, except any that an order of spins or orbitals brings, so the crystal may be unstable against one.", "The values with spin–orbit coupling rest on a further run, with no atom moved. All the others leave it out.", "The hull is built from a list of measured and predicted phases of these elements, in the same method. Most of those were relaxed by a learned potential and then loosely by DFT, which in a few left the potential's cell as it was.", "In our tests the cohesive energies of 22 transition metals missed by 0.4 eV per atom on average, and a compound carries its elements' errors in proportion.", "A label such as Ni1 counts that element's sites, in the structure's order.", "Our list of phases has no other structure of this formula, so none was compared.", "In an intermetallic compound, boride, carbide or silicide of a transition metal, the gap in r²SCAN can be too wide as well as too narrow."], "caution": "Some of these results are doubtful; see the notes after them.", "structure": {"cell": {"a": 4.245, "b": 8.533, "c": 6.024}, "sites": [["Sc", "2a", 0, 0.1217, 0], ["Ta", "2a", 0, 0.6261, 0.0132], ["Ni", "2a", 0, 0.3856, 0.2691], ["Ni", "2a", 0, 0.8623, 0.245], ["Sn", "2a", 0, 0.1255, 0.4977], ["Sn", "2a", 0, 0.6264, 0.5161]], "relaxed_in": "r²SCAN", "before_relaxation": {"source": "a calculated one from the Open Quantum Materials Database", "space_group": "Pmn2_1", "cell": {"a": 4.27, "b": 8.574, "c": 6.055}, "sites": [["Sc", "2a", 0, 0.1222, 0], ["Ta", "2a", 0, 0.626, 0.0113], ["Ni", "2a", 0, 0.3847, 0.2672], ["Ni", "2a", 0, 0.8635, 0.2454], ["Sn", "2a", 0, 0.1249, 0.4976], ["Sn", "2a", 0, 0.6264, 0.5147]]}}, "values": {"formation_energy_eV_per_atom": -0.546, "energy_above_hull_meV_per_atom": 0, "cohesive_energy_eV_per_atom": 5.18, "band_gap_eV": 0.41, "gap_is_direct": false, "least_direct_gap_eV": 0.51, "density_g_per_cm3": 8.84, "volume_Å3_per_atom": 18.19, "magnetic_order": "none", "formation_energy_with_spin_orbit_eV_per_atom": -0.545, "band_gap_with_spin_orbit_eV": 0.4, "least_direct_gap_with_spin_orbit_eV": 0.51, "dimensions_of_bonding": 3, "is_polar": true, "nearest_neighbours_Å": {"Ta–Ni": 2.45, "Ni–Sn": 2.54, "Sc–Ni": 2.62}, "neighbours": {"Sc": "4 Ni (2 at 2.62, 1 at 2.66 and 1 at 2.77 Å) and 6 Sn at 2.99 to 3.03 Å", "Ta": "4 Ni (1 at 2.45, 1 at 2.57 and 2 at 2.58 Å) and 6 Sn at 2.99 to 3.03 Å", "Ni1": "4 Sn (1 at 2.54 and 3 at 2.61 Å), 3 Ta (1 at 2.57 and 2 at 2.58 Å) and 1 Sc at 2.77 Å", "Ni2": "1 Ta at 2.45 Å, 4 Sn (1 at 2.59, 2 at 2.60 and 1 at 2.71 Å) and 3 Sc (2 at 2.62 and 1 at 2.66 Å)", "Sn1": "4 Ni (2 at 2.60, 1 at 2.61 and 1 at 2.71 Å), 4 Sc (2 at 2.99, 1 at 3.00 and 1 at 3.03 Å) and 2 Ta at 3.00 Å", "Sn2": "4 Ni (1 at 2.54, 1 at 2.59 and 2 at 2.61 Å), 4 Ta (1 at 2.99, 2 at 3.02 and 1 at 3.03 Å) and 2 Sc at 3.02 Å"}, "lowest_mixture_of_other_formulas": [{"formula": "ScNiSn", "space_group": "Pnma", "share_of_atoms": 0.492, "formation_energy_eV_per_atom": -0.647, "structure_is_from": "the Materials Project"}, {"formula": "Ta4Ni5Sn5", "space_group": "I-4", "share_of_atoms": 0.438, "formation_energy_eV_per_atom": -0.241, "structure_is_from": "OQMD"}, {"formula": "Ta2Ni", "space_group": "I4/mcm", "share_of_atoms": 0.039, "formation_energy_eV_per_atom": -0.253, "structure_is_from": "the Materials Project"}, {"formula": "ScTa6Sn5", "space_group": "R-3m", "share_of_atoms": 0.031, "formation_energy_eV_per_atom": -0.184, "structure_is_by_analogy": true}], "energy_above_that_mixture_meV_per_atom": -107}, "notes_on_the_results": {"notes": ["With a gap as narrow as this crystal's, r²SCAN can put the wrong valley lowest, as it does in Ge.", "The formation energy is relative to hcp Sc (ferromagnetic in r²SCAN, unlike the real metal; the moments lower that metal by about 40 meV per Sc atom), bcc Ta, ferromagnetic fcc Ni and grey Sn.", "The relaxed crystal is itself among the listed phases, one from OQMD.", "No moments survive from a start with parallel spins.", "The band gap is indirect, from the zone-boundary point k = (0, 0.5, 0) to the zone-boundary point k = (0.5, 0, 0). The least direct gap lies at Γ. Here k is in the reciprocal axes of the conventional cell."]}, "run_times": {"relaxation_and_ground_state": ["The learned potential PET-OMat, first guess at the structure, which DFT may not use (12 atoms): 11 s on 4 vCPUs (AMD EPYC).", "r²SCAN single point, 4 runs (12 atoms): from 27 s (48 k-points) to 41 s (256 k-points) on 4 vCPUs (Intel Xeon), summing to 2.1 min.", "r²SCAN relaxation (12 atoms, 96 k-points, 5 steps): 12 s on 16 vCPUs (Intel Xeon).", "r²SCAN single point with band energies (12 atoms, 108 k-points, bands at 136 k-points): 27 s on 16 vCPUs (Intel Xeon).", "r²SCAN single point with band energies (12 atoms, 108 k-points, bands at 24 k-points): 62 s on 4 vCPUs (Intel Xeon).", "r²SCAN+SOC single point with band energies (12 atoms, 48 k-points, bands at 13 k-points): 23 s on 16 vCPUs (Intel Xeon).", "Together these used 30 vCPU-minutes."]}}